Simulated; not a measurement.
{"formula": "Rb2Cu2CrS4", "space_group": "P4_2/mcm", "property": "magnetocrystalline anisotropy and orbital moments", "method": {"name": "r²SCAN with spin–orbit coupling, in the projected form, by second variation", "program": "dft", "known_error": "Our tests hardly cover such a crystal, and so don't give its error. r²SCAN has no unique form for spins that can tilt. On 60 random magnets with small cells, in the DFT code but with older PAW data and coarser k-meshes, the spin–orbit part in its multicollinear form, which we trust less, differed from the projected form's by a median of 21%, and had the other sign for 6. In the projected form, second variation came within 10% of self-consistent runs for 56 of the 58 of those that had both."}, "notes": ["These values belong to the calculated collinear order, which may well not be the real one, and another order would have others.", "The anisotropy is for 0 K, and includes the dipolar energy. We haven't tested the orbital moments against measurements.", "The remaining notes are on the crystal's structure and ground state.", "r²SCAN can choose the wrong magnetic order, or give one to a crystal that really has none."], "caution": "Some of these results are doubtful; see the notes after them.", "structure": {"cell": {"a": 5.615, "c": 13.009}, "sites": [["Rb", "4i", 0.2619, 0.2619, 0], ["Cu", "4e", 0, 0.5, 0.25], ["Cr", "2b", 0, 0, 0.25], ["S", "8o", 0.232, 0.232, 0.3435]], "relaxed_in": "r²SCAN", "starting_structure": "a guess, made by putting other elements into another crystal's structure, and relaxing or resizing it with learned potentials"}, "values": {"anisotropy_constant_MJ_per_m3": 0.13, "anisotropy_energy_meV_per_magnetic_atom": 0.17, "easy_axis": "c", "direction_is_clear_of_the_known_error": null, "spin_magnetisation_T": 0.11, "orbital_moments_μB": {"spins along c": {"Cu": 0.005, "Cr": -0.036}, "spins along a": {"Cu": 0.003, "Cr": -0.023}}}, "ground_state": {"method": "r²SCAN", "program": "dft", "energy_above_hull_meV_per_atom": 0, "magnetic_order": "ferromagnetic", "kind_of_order_is_decided_in_this_method": false}, "notes_on_the_results": {"notes": ["These values may be far off, even in sign, since it is an insulator whose Cr has 2 of one spin's d orbitals, and none of the other's, over 80% full.", "Spin–orbit coupling is added to the collinear state by second variation. In r²SCAN the spin moments within atomic spheres are Cr 1.88 μB. Without spin–orbit coupling, and on a rough k-mesh, the gap is about 0.3 eV.", "The easy axis comes out as c. Spins at right angles to it, along a, cost 0.170 meV per magnetic atom more, so K = 0.132 MJ/m³. In our tests on insulators semilocal functionals have missed by as much as this K, so which direction is easiest is in some doubt.", "In meV per magnetic atom, the energy along a less that along c is made of +0.171 from spin–orbit coupling in second variation and −0.001 from the dipolar fields between the atoms (without a sample's shape). Half the change in each element's spin–orbit energy is Rb +0.000, Cu +0.086, Cr +0.085, S −0.001. That splits what two elements cause together equally between them, and would add up to the first part if second order were exact.", "Orbital moments are means over a site's atoms, projected on orthogonalised (Löwdin) atomic orbitals, in second variation, and positive where parallel to the atom's spin.", "The anisotropy field 2|K|/M would be 2.93 T and the hardness 3.59, but no field, magnetic hardness or energy product is given as a value where μ₀M is under 0.2 T.", "The dipolar part is summed over the spin density of the run without spin–orbit coupling. It leaves out each atom's field on itself, taking an atom to be all the points that lie nearest to it. With touching spheres as the atoms, it would be +0.000 meV per magnetic atom, in place of −0.001.", "In its projected form, r²SCAN sees the spin density only along the direction that is being tested, so a tilt of the spins away from that direction has no exchange field.", "The finest k-mesh has 288 points, with a smearing of 0.05 eV. The directions are compared by their free energies at that smearing. The PAW data and the cutoff, of 528 eV, are the defaults of the DFT code.", "The remaining notes are on the crystal's structure and ground state.", "The magnetic order is undecided, since the lowest states are too close to rank with confidence.", "The gap depends on the order: in r²SCAN and on the same k-points, another state, with opposed spins and no net moment, has a gap that is 0.18 eV wider.", "Calculated moments can open a gap as narrow as this crystal's in one that is really a metal, as r²SCAN's do in TaSe₂, though a real gap may also be wider."]}, "run_times": {"this_property": ["r²SCAN single point (18 atoms, 36 k-points, spin-polarised): 51 s on 4 vCPUs (Intel Xeon).", "NumPy and SciPy, dipolar sum over the spin density: 49 s on 4 vCPUs (Intel Xeon).", "r²SCAN single point with force-theorem magnetic anisotropy, continued from the converged state, 2 runs (18 atoms, 36 k-points, spin-polarised): 2.9 min and 6.4 min (288-point k-mesh for the non-self-consistent bands) on 4 vCPUs (Intel Xeon).", "Together these used 44 vCPU-minutes."]}}